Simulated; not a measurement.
{"formula": "InSbS4", "space_group": "Imma", "property": "electric field gradients and quadrupole couplings", "method": {"name": "r²SCAN", "program": "dft", "known_error": "In our tests on 74 crystals, 83 quadrupole couplings of various elements lay typically 10% from the measured ones, and within 25% four times in five, though small ones can be far off."}, "notes": ["The gradients are for atoms at rest. Vzz is the tensor's principal value of largest size. A coupling is the size of eQVzz/h, for the isotope's tabulated quadrupole moment Q (Stone, IAEA, INDC(NDS)-0833, 2021). A site's number counts its element's sites in the structure's order.", "Spin–orbit coupling is left out, which can move the gradients at and beside In and Sb. In our tests it moved some heavy elements' by next to nothing, and Bi's in Bi₂Se₃ by over half."], "caution": "The crystal's structure or ground state is in some doubt; see the notes after the results.", "structure": {"cell": {"a": 7.284, "b": 7.559, "c": 10.475}, "sites": [["In", "4a", 0, 0, 0], ["Sb", "4c", 0.25, 0.25, 0.25], ["S", "8h", 0, 0.0116, 0.2543], ["S", "8i", 0.249, 0.25, 0.0126]], "relaxed_in": "r²SCAN", "starting_structure": "a calculated one from the Alexandria database"}, "values": {"sites": {"In": {"Vzz_1e21_V_per_m2": 4.5, "asymmetry": 0.53, "isotope": "115In", "quadrupole_coupling_size_MHz": 83.9, "highest_NQR_line_MHz": 13.7}, "Sb": {"Vzz_1e21_V_per_m2": -8.29, "asymmetry": 0.08, "Vzz_axis": "towards a neighbouring S", "isotope": "121Sb", "quadrupole_coupling_size_MHz": 109, "highest_NQR_line_MHz": 32.6}, "S1": {"Vzz_1e21_V_per_m2": -10.8, "asymmetry": 0.43, "isotope": "33S", "quadrupole_coupling_size_MHz": 18.1, "highest_NQR_line_MHz": 9.34}, "S2": {"Vzz_1e21_V_per_m2": 13.2, "asymmetry": 0.42, "isotope": "33S", "quadrupole_coupling_size_MHz": 22.2, "highest_NQR_line_MHz": 11.4}}}, "ground_state": {"method": "r²SCAN", "program": "dft", "energy_above_hull_meV_per_atom": 73, "magnetic_order": "none"}, "notes_on_the_results": {"notes": ["Among the atoms of Sb, Vzz lies along 2 different directions.", "By Löwdin's projections, Sb's p orbital along the axis of Vzz holds 0.83 electrons, and the two across it 0.81 each on average. These counts move charge from anions to cations, so they compare only between sites with like neighbours, and to about 0.03 electron. In our tests an imbalance of under 0.2 electron followed the gradient poorly.", "The remaining notes are on the crystal's structure and ground state.", "In r²SCAN, a gap as narrow as this crystal's is often half the real one, or less."]}, "run_times": {"this_property": ["r²SCAN single point with electric field gradients (12 atoms, 5×5×5 k-mesh): 12 s on 4 vCPUs (AMD EPYC).", "r²SCAN single point (12 atoms, 5×5×5 k-mesh): 17 s on 4 vCPUs (AMD EPYC).", "Together these used 1.9 vCPU-minutes."]}}